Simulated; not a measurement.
{"formula": "W3Te2Se4", "space_group": "P-6m2", "property": "effective masses", "method": {"name": "r²SCAN+rVV10 without spin–orbit coupling or phonons, as the bare bands' conductivity masses, averaged over each edge's carriers at 300 K", "program": "The DFT code and BoltzTraP2 26.3.1", "known_error": "In our tests against HSE06 with spin–orbit coupling, r²SCAN's mean masses were 8% off for the electrons of 12 semiconductors and 13% off for the holes of nine, which were mostly too light."}, "notes": ["A carrier's mass is the harmonic mean over directions.", "The distance to the next band is the least at one k-point, among the states within 0.1 eV of the edge.", "Spin–orbit coupling on its heavy atoms can change the masses markedly.", "Values are capped at 50 mₑ. A heavier mass is only rough, and the interpolation's noise can make it far too light.", "The remaining notes are on the crystal's structure and ground state.", "Without spin–orbit coupling, a narrow gap in r²SCAN+rVV10 of a compound of Sb, Te, Hg or Tl can be too wide as well as too narrow.", "With spin–orbit coupling a gap in r²SCAN+rVV10 is usually too narrow, so it needn't be nearer the real one than the gap without."], "structure": {"cell": {"a": 3.373, "c": 20.91}, "sites": [["W", "1a", 0, 0, 0], ["W", "2h", "1/3", "2/3", 0.3295], ["Te", "2h", "1/3", "2/3", 0.0893], ["Se", "2g", 0, 0, 0.251], ["Se", "2g", 0, 0, 0.4079]], "relaxed_in": "r²SCAN+rVV10", "starting_structure": "a calculated one from the Alexandria database"}, "values": {"electron_mass_mₑ": 0.48, "electron_masses_by_direction_mₑ": {"in the ab plane": 0.32, "along c": "over 50"}, "electron_density_of_states_mass_mₑ": 1.9, "effective_density_of_conduction_states_at_300_K_per_cm3": 6.4e+19, "conduction_bottom_at": "K", "distance_to_the_next_conduction_band_eV": 0.0, "hole_mass_mₑ": 0.88, "hole_masses_by_direction_mₑ": {"in the ab plane": 0.59, "along c": "over 50"}, "hole_density_of_states_mass_mₑ": 1.7, "effective_density_of_valence_states_at_300_K_per_cm3": 5.6e+19, "valence_top_at": "H", "distance_to_the_next_valence_band_eV": 0.62}, "ground_state": {"method": "r²SCAN+rVV10", "program": "dft", "energy_above_hull_meV_per_atom": 50, "magnetic_order": "none"}, "notes_on_the_results": {"notes": ["The conduction band comes within 0.02 eV of its bottom at H too.", "Electrons, whose edge lies at K: 0.32 mₑ in the ab plane and over 310 along c, with a harmonic mean of 0.48. Their band comes within 0.02 eV of that edge at H, where the gap counts as direct. Their density-of-states mass, with all bands and valleys, is 1.86 mₑ. Two bands meet at the edge.", "Holes, whose edge lies at H: 0.59 mₑ in the ab plane and 740 along c, with a harmonic mean of 0.88. Their density-of-states mass, with all bands and valleys, is 1.71 mₑ. At the edge's own wavevector, the next band lies 0.63 eV lower. Among the states within 0.1 eV of the edge, that vertical distance falls to about 0.62 eV."]}, "run_times": {"this_property": ["r²SCAN+rVV10 single point with band energies, 3 runs (9 atoms, 98 k-points): from 13 s (bands at 1 k-point) to 24 s (bands at 62 k-points) on 4 vCPUs (AMD EPYC), summing to 56 s.", "r²SCAN+rVV10 single point with band energies, 4 runs (9 atoms, 98 k-points): from 15 s (bands at 125 k-points) to 31 s (bands at 320 k-points) on 16 vCPUs (AMD EPYC), summing to 82 s.", "BoltzTraP2, band interpolation and Boltzmann transport (9 atoms, 4 bands, 334 irreducible k-points): 12 s on 4 vCPUs (AMD EPYC).", "Together these used 26 vCPU-minutes."]}}